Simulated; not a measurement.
{"material": "amorphous SiO₂/largely crystalline HfO₂ with an oxide layer of 75% Nb and 25% Be", "family": "dipole layers between amorphous silica and largely crystalline hafnia", "design": {"dopant": "Nb", "codopant": "Be", "share": 25}, "added_cations_1e14_per_cm2": {"Be": 1.81, "Nb": 5.44}, "method": "Learned potentials made this structure. NEP89 quenched the two films, and PET-MAD relaxed them, and then, with every mass set to 25 u, melted the middle of the stack at 5000 K, held it at 3200 K for 4.5 ps, cooled it to 1400 K in 9 ps and then to 100 K, and relaxed it. r²SCAN at 500 eV (PAW, Γ point, dipole correction) then relaxed it for up to 12 steps, towards 0.12 eV/Å. Atoms tagged 0 stayed where the potentials put them, and those tagged 2 moved as one body. The undoped stacks' and crystalline oxides' values were calculated beforehand in the DFT code, with the same PAW files. A threshold shift is the vacuum step of a blank, which is the same stack with a layer of HfO₂, less this stack's.", "check_against_measurements": "This method missed its check: for six elements, differences between mean shifts were 0.32 V off, where 0.25 was allowed and predicting no change gives 0.44. That supports a large change's direction, and not its size. The other quantities are unchecked. No measured shift was compared for Be. No measured shift was compared for Nb.", "limits": "There is no silicon channel, gate metal or fixed charge, and the layer was put at the interface by hand. The potentials have no explicit long-range electrostatics. PET-MAD's energies favour large dipoles more than r²SCAN's do, so it probably exaggerates differences between layers. The slab's free faces can set its gap. The melt's height is fixed by an assumed volume for each oxide, which the added thickness mostly repeats.", "note": "This is one small glass. Its step scatters from glass to glass by 0.6 to 1.2 V, depending on the layer, so only the mean of many is a prediction. A state's shares are as the DFT code divides it among the atoms, and another division would give other shares.", "zero_of_the_shifts": "The blank only adds HfO₂ to HfO₂, which should shift nothing, yet its vacuum step lies 0.26 ± 0.05 V from that of the stack with no layer, for an unknown cause. So the zero of these shifts is unsure by about that much, and those from the blank were mostly more negative than the measured ones. This layer's mean shift is negative from the blank and positive from the stack with no layer, so the calculation doesn't show which way it moves a threshold.", "threshold_shift_of_all_cells_V": {"mean": -0.161, "standard_error": 0.064, "cells": 128, "mean_from_the_stack_with_no_layer": 0.104}, "r2SCAN": {"vacuum_step_hafnia_less_silica_eV": -1.369, "slab_gap_eV": 3.47, "highest_filled_state_shares": {"O": 0.94, "Si": 0.0, "Hf": 0.05, "Nb": 0.01, "Be": 0.0}, "lowest_empty_state_shares": {"O": 0.32, "Si": 0.0, "Hf": 0.04, "Nb": 0.63, "Be": 0.01}, "threshold_shift_V": -0.181, "largest_force_left_eV_per_angstrom": 0.094, "dopants": {"Be": {"effective_coordination_number": 3.33, "oxygen_bond_angstrom": 1.592, "share_of_its_oxygens_on_Si": 0.29, "share_of_its_oxygens_on_Hf": 0.43}, "Nb": {"effective_coordination_number": 5.17, "oxygen_bond_angstrom": 1.947, "share_of_its_oxygens_on_Si": 0.21, "share_of_its_oxygens_on_Hf": 0.61}}, "Si_O_Si_bridges": 44, "oxygens_on_one_Si": 8, "O_O_bonds": 0}, "structure_from_the_learned_potentials": {"cell_angstrom": [10.5, 10.5, 29.0], "elements": "O O Si O O O O O O O Si O O O Si Si O O Si Si O O Si Si O O Si O Si Si O Si Si Si Si Si O Si Si O Si O Si O O O O O Si O O O O O O Si O O O O O O O Si O O Si O O O O O Hf O O Hf O O O O O Hf Hf Hf O Hf O O O O Hf O O O Hf O O Hf Hf O O O O O O O Hf O O O Hf Hf Hf O O O O O O O O Hf O O O Hf Hf Hf O Hf O Hf O O Hf O O O O Hf Hf Hf O O O Nb Nb Nb O O O O O Be Be O O Nb O O Nb Nb O O O O O O O", "tags": "0101110100101101000010010111110001110000000001010000111101111101111110002112122122111122222122111122112112122111211221212211211212222112112212211111111111111111111111111", "positions_angstrom": [[8.918, 8.432, 8.247], [3.254, 0.52, 11.926], [9.775, 1.052, 7.014], [7.533, 9.851, 9.936], [9.37, 8.68, 11.264], [5.757, 0.816, 11.187], [4.837, 8.443, 7.845], [0.308, 7.358, 13.04], [6.283, 1.078, 8.461], [0.777, 1.049, 6.426], [7.929, 5.916, 11.374], [5.702, 6.305, 5.417], [0.953, 0.124, 10.668], [4.86, 6.521, 9.792], [7.134, 6.383, 6.289], [2.413, 10.001, 11.0], [3.78, 4.45, 5.162], [2.109, 9.531, 5.302], [1.842, 8.138, 6.143], [5.511, 2.351, 7.816], [9.067, 8.97, 14.09], [2.535, 3.349, 7.116], [4.111, 5.93, 5.813], [8.883, 3.333, 10.248], [6.579, 3.515, 7.593], [2.199, 8.628, 11.773], [0.523, 1.387, 9.762], [4.045, 4.667, 11.581], [9.395, 8.088, 12.809], [8.482, 8.527, 9.854], [4.159, 5.885, 7.437], [8.142, 3.76, 7.315], [2.794, 3.078, 8.685], [1.396, 3.082, 13.828], [2.453, 4.567, 11.291], [1.831, 7.275, 12.561], [8.94, 2.442, 6.714], [2.239, 0.499, 6.0], [9.228, 8.556, 6.657], [8.087, 7.658, 5.887], [5.133, 6.892, 8.28], [8.111, 5.044, 6.29], [3.501, 2.99, 5.851], [4.367, 2.756, 8.884], [4.866, 2.257, 6.341], [10.316, 2.627, 10.515], [2.849, 6.98, 5.494], [6.477, 5.266, 11.531], [3.508, 9.333, 8.175], [3.264, 0.193, 7.281], [6.653, 6.576, 7.832], [2.259, 8.384, 7.712], [7.903, 7.02, 10.187], [1.864, 6.049, 11.509], [1.829, 3.49, 12.301], [4.785, 0.536, 12.443], [0.204, 7.961, 6.2], [2.301, 4.231, 9.706], [7.787, 2.128, 10.376], [4.856, 7.173, 12.199], [7.653, 4.952, 14.886], [8.664, 3.017, 16.379], [8.663, 4.085, 8.826], [6.86, 0.833, 9.995], [3.375, 9.696, 9.723], [8.88, 4.616, 11.262], [5.02, 5.897, 11.263], [1.91, 1.8, 9.082], [0.195, 4.12, 14.266], [9.102, 10.183, 6.405], [2.8, 1.732, 5.069], [9.939, 0.973, 8.634], [10.338, 8.045, 23.504], [5.01, 10.385, 20.269], [1.699, 2.582, 20.065], [6.838, 2.797, 23.507], [1.775, 5.101, 20.254], [1.591, 4.09, 23.879], [3.338, 1.322, 22.117], [5.03, 7.86, 20.128], [10.336, 9.297, 21.921], [3.338, 2.796, 23.505], [5.153, 1.122, 18.541], [10.396, 9.146, 19.679], [1.13, 9.613, 15.194], [9.965, 8.795, 15.985], [8.588, 1.652, 23.931], [3.338, 6.573, 22.119], [6.839, 6.572, 22.119], [8.587, 9.34, 23.879], [8.588, 5.46, 22.406], [8.965, 0.115, 19.909], [10.339, 6.574, 22.115], [1.587, 1.65, 23.929], [1.767, 1.21, 18.483], [6.163, 4.807, 18.059], [0.788, 5.013, 16.873], [10.475, 3.641, 19.827], [3.338, 8.046, 23.506], [5.088, 1.65, 23.931], [1.634, 10.438, 20.251], [1.52, 7.828, 19.814], [10.338, 1.323, 22.118], [10.492, 2.151, 18.264], [3.43, 10.226, 18.25], [5.089, 6.9, 23.931], [4.994, 6.417, 18.67], [6.837, 9.296, 21.922], [10.337, 4.047, 21.925], [8.595, 8.031, 20.193], [6.769, 8.979, 19.83], [8.572, 1.215, 18.131], [6.84, 8.045, 23.506], [3.954, 8.828, 15.569], [6.818, 7.408, 18.389], [5.084, 4.091, 23.88], [8.585, 4.092, 23.881], [9.621, 6.738, 15.422], [6.838, 1.323, 22.119], [5.161, 2.591, 20.061], [8.59, 6.9, 23.931], [5.088, 0.21, 22.406], [8.108, 5.395, 20.251], [2.409, 0.893, 16.168], [3.338, 4.046, 21.921], [3.382, 3.773, 19.796], [6.787, 3.753, 19.787], [1.587, 0.21, 22.404], [5.054, 5.186, 20.291], [5.088, 5.46, 22.407], [5.087, 9.34, 23.879], [8.587, 0.211, 22.406], [6.838, 4.045, 21.923], [2.685, 3.254, 14.826], [3.289, 8.967, 19.865], [1.586, 9.341, 23.877], [10.281, 5.526, 19.055], [8.6, 2.846, 19.822], [3.338, 9.295, 21.922], [10.338, 2.796, 23.507], [1.649, 6.308, 18.35], [1.587, 5.46, 22.407], [1.587, 6.9, 23.931], [6.826, 10.394, 18.458], [9.749, 7.914, 18.014], [7.096, 4.006, 16.481], [4.17, 2.114, 15.376], [4.653, 7.98, 13.916], [3.44, 2.378, 18.217], [2.868, 7.148, 13.802], [5.176, 9.627, 13.157], [9.012, 10.374, 16.744], [6.114, 7.107, 14.593], [1.352, 0.642, 15.015], [7.389, 6.31, 14.223], [6.807, 2.41, 18.018], [5.04, 0.948, 16.494], [2.511, 9.219, 16.662], [0.92, 1.563, 13.935], [0.857, 9.924, 17.924], [9.869, 4.962, 15.751], [8.611, 6.566, 18.798], [1.404, 7.682, 16.706], [8.248, 6.77, 12.795], [4.786, 1.613, 13.661], [5.386, 3.502, 15.723], [3.349, 5.177, 18.267], [8.413, 5.375, 17.274], [3.45, 7.704, 18.126]]}, "structure_after_r2SCAN": {"cell_angstrom": [10.5, 10.5, 29.0], "elements": "O O Si O O O O O O O Si O O O Si Si O O Si Si O O Si Si O O Si O Si Si O Si Si Si Si Si O Si Si O Si O Si O O O O O Si O O O O O O Si O O O O O O O Si O O Si O O O O O Hf O O Hf O O O O O Hf Hf Hf O Hf O O O O Hf O O O Hf O O Hf Hf O O O O O O O Hf O O O Hf Hf Hf O O O O O O O O Hf O O O Hf Hf Hf O Hf O Hf O O Hf O O O O Hf Hf Hf O O O Nb Nb Nb O O O O O Be Be O O Nb O O Nb Nb O O O O O O O", "tags": "0101110100101101000010010111110001110000000001010000111101111101111110002112122122111122222122111122112112122111211221212211211212222112112212211111111111111111111111111", "positions_angstrom": [[8.918, 8.432, 8.247], [3.215, 0.712, 11.793], [9.775, 1.052, 7.014], [7.547, 9.881, 9.972], [9.525, 8.652, 11.092], [5.739, 0.937, 11.127], [4.837, 8.443, 7.845], [0.385, 7.475, 13.062], [6.283, 1.078, 8.461], [0.777, 1.049, 6.426], [7.938, 5.968, 11.358], [5.702, 6.305, 5.417], [0.928, 0.12, 10.653], [4.837, 6.559, 9.792], [7.134, 6.383, 6.289], [2.415, 10.075, 10.986], [3.78, 4.45, 5.162], [2.109, 9.531, 5.302], [1.842, 8.138, 6.143], [5.511, 2.351, 7.816], [9.054, 9.18, 13.802], [2.535, 3.349, 7.116], [4.111, 5.93, 5.813], [8.89, 3.366, 10.257], [6.579, 3.515, 7.593], [2.317, 8.79, 11.916], [0.506, 1.399, 9.769], [4.024, 4.796, 11.597], [9.475, 8.16, 12.655], [8.481, 8.545, 9.82], [4.159, 5.885, 7.437], [8.142, 3.76, 7.315], [2.794, 3.078, 8.685], [1.212, 3.343, 13.636], [2.457, 4.749, 11.184], [1.917, 7.372, 12.568], [8.94, 2.442, 6.714], [2.239, 0.499, 6.0], [9.228, 8.556, 6.657], [8.087, 7.658, 5.887], [5.133, 6.892, 8.28], [8.111, 5.044, 6.29], [3.501, 2.99, 5.851], [4.367, 2.756, 8.884], [4.866, 2.257, 6.341], [10.314, 2.646, 10.515], [2.849, 6.98, 5.494], [6.502, 5.274, 11.483], [3.508, 9.333, 8.175], [3.264, 0.193, 7.281], [6.653, 6.576, 7.832], [2.259, 8.384, 7.712], [7.848, 7.071, 10.166], [1.908, 6.255, 11.388], [1.714, 3.71, 12.14], [4.729, 0.724, 12.352], [0.204, 7.961, 6.2], [2.346, 4.321, 9.624], [7.808, 2.152, 10.37], [5.035, 7.277, 12.168], [7.477, 5.164, 14.674], [8.597, 3.375, 16.091], [8.663, 4.085, 8.826], [6.878, 0.868, 9.987], [3.355, 9.685, 9.721], [8.901, 4.669, 11.245], [5.069, 5.962, 11.263], [1.902, 1.826, 9.113], [0.009, 4.405, 14.018], [9.102, 10.183, 6.405], [2.8, 1.732, 5.069], [9.939, 0.973, 8.634], [10.18, 8.377, 23.189], [4.858, 10.696, 19.965], [1.571, 2.889, 19.744], [6.679, 3.13, 23.191], [1.604, 5.395, 19.936], [1.432, 4.423, 23.563], [3.18, 1.654, 21.802], [4.832, 8.175, 19.813], [10.178, 9.629, 21.605], [3.18, 3.128, 23.189], [5.013, 1.423, 18.253], [10.231, 9.464, 19.382], [0.997, 9.879, 14.918], [9.821, 9.047, 15.711], [8.43, 1.984, 23.616], [3.18, 6.905, 21.804], [6.681, 6.904, 21.803], [8.428, 9.673, 23.563], [8.43, 5.792, 22.091], [8.888, 0.483, 19.586], [10.181, 6.907, 21.8], [1.429, 1.982, 23.614], [1.628, 1.515, 18.166], [5.897, 5.097, 17.745], [0.518, 5.306, 16.609], [10.343, 3.947, 19.526], [3.18, 8.378, 23.191], [4.929, 1.982, 23.615], [1.483, 10.757, 19.944], [1.34, 8.135, 19.53], [10.179, 1.656, 21.803], [10.36, 2.459, 17.95], [3.299, 10.542, 17.961], [4.93, 7.232, 23.615], [4.793, 6.743, 18.354], [6.679, 9.628, 21.607], [10.179, 4.379, 21.609], [8.412, 8.381, 19.878], [6.571, 9.271, 19.529], [8.461, 1.522, 17.814], [6.681, 8.377, 23.19], [3.823, 9.082, 15.344], [6.629, 7.715, 18.085], [4.926, 4.423, 23.564], [8.426, 4.424, 23.565], [9.093, 6.98, 15.198], [6.68, 1.655, 21.804], [5.022, 2.921, 19.732], [8.432, 7.232, 23.616], [4.93, 0.542, 22.09], [7.9, 5.755, 19.956], [2.275, 1.154, 15.892], [3.179, 4.378, 21.606], [3.233, 4.094, 19.472], [6.643, 4.095, 19.482], [1.428, 0.542, 22.088], [4.886, 5.521, 19.976], [4.929, 5.792, 22.091], [4.929, 9.672, 23.564], [8.428, 0.543, 22.09], [6.679, 4.377, 21.608], [2.471, 3.528, 14.654], [3.094, 9.289, 19.566], [1.428, 9.673, 23.562], [10.095, 5.851, 18.812], [8.453, 3.2, 19.518], [3.18, 9.627, 21.606], [10.18, 3.128, 23.191], [1.432, 6.628, 18.043], [1.429, 5.793, 22.091], [1.428, 7.232, 23.616], [6.705, 10.722, 18.2], [9.609, 8.196, 17.731], [6.865, 4.27, 16.23], [3.975, 2.402, 15.174], [4.735, 8.144, 13.826], [3.302, 2.696, 17.876], [2.998, 7.13, 13.749], [5.126, 9.83, 13.078], [8.9, 10.66, 16.45], [6.243, 7.491, 14.611], [1.195, 0.9, 14.759], [7.661, 6.728, 14.364], [6.698, 2.723, 17.686], [4.928, 1.239, 16.226], [2.365, 9.485, 16.375], [0.68, 1.847, 13.747], [0.734, 10.2, 17.634], [9.605, 5.109, 15.505], [8.431, 6.881, 18.497], [1.202, 7.942, 16.368], [8.322, 6.889, 12.695], [4.656, 1.874, 13.498], [5.155, 3.832, 15.484], [3.144, 5.509, 17.958], [8.162, 5.59, 17.101], [3.226, 8.033, 17.822]]}, "run_times": ["melt and quench of 2 cells with the learned potential PET-MAD, 64 runs (169 atoms): 3,645 to 6,798 s each on 4 vCPUs (AMD EPYC).", "r²SCAN relaxation, 128 runs (169 atoms): 113 to 1,267 s each on 16 vCPUs (AMD EPYC, Intel Xeon).", "HSE06 single point, 4 runs (169 atoms): 490 to 841 s each on 16 vCPUs (AMD EPYC, Intel Xeon)."]}